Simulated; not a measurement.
{"material": "amorphous SiO₂/largely crystalline HfO₂ with an oxide layer of 75% Gd and 25% Li", "family": "dipole layers between amorphous silica and largely crystalline hafnia", "design": {"dopant": "Gd", "codopant": "Li", "share": 25}, "added_cations_1e14_per_cm2": {"Gd": 5.44, "Li": 1.81}, "method": "Learned potentials made this structure. NEP89 quenched the two films, and PET-MAD relaxed them, and then, with every mass set to 25 u, melted the middle of the stack at 5000 K, held it at 3200 K for 4.5 ps, cooled it to 1400 K in 9 ps and then to 100 K, and relaxed it. r²SCAN in VASP at 420 eV (PAW, Γ point, dipole correction) then relaxed it for up to 12 steps, towards 0.12 eV/Å. Atoms tagged 0 stayed where the potentials put them, and those tagged 2 moved as one body. A threshold shift is the vacuum step of a blank, which is the same stack with a layer of HfO₂, less this stack's. The learned potential is poor for open 4f shells, so it melted Y in place of Gd, and only the DFT relaxation tells the two apart. There Gd is trivalent, with its 4f electrons held in the core, so their levels are left out of the gap. Our DFT code has no PAW file of Eu, Gd or Yb with 4f in the core, so VASP calculated these cells. The undoped ones are our DFT code's.", "check_against_measurements": "This method missed its check: for six elements, differences between mean shifts were 0.32 V off, where 0.25 was allowed and predicting no change gives 0.44. That supports a large change's direction, and not its size. The other quantities are unchecked. Measured with Gd alone, in other stacks: about −0.35 V from a cap of unknown dose, though +0.11 V without the gate's silicon overlayer (Caraveo-Frescas et al., Applied Physics Letters, 2012). No measured shift was compared for Li.", "limits": "There is no silicon channel, gate metal or fixed charge, and the layer was put at the interface by hand. The potentials have no explicit long-range electrostatics. PET-MAD's energies favour large dipoles more than r²SCAN's do, so it probably exaggerates differences between layers. The slab's free faces can set its gap. The melt's height is fixed by an assumed volume for each oxide, which the added thickness mostly repeats.", "note": "This is one small glass. Its step scatters from glass to glass by 0.6 to 1.2 V, depending on the layer, so only the mean of many is a prediction. A state's shares are of its weight inside VASP's PAW spheres, and another division would give other shares.", "zero_of_the_shifts": "The blank only adds HfO₂ to HfO₂, which should shift nothing, yet its vacuum step lies 0.26 ± 0.05 V from that of the stack with no layer, for an unknown cause. So the zero of these shifts is unsure by about that much, and those from the blank were mostly more negative than the measured ones.", "threshold_shift_of_all_cells_V": {"mean": -0.629, "standard_error": 0.085, "cells": 126, "mean_from_the_stack_with_no_layer": -0.366}, "r2SCAN": {"vacuum_step_hafnia_less_silica_eV": -1.056, "slab_gap_eV": 4.006, "highest_filled_state_shares": {"Si": 0.01, "O": 0.96, "Hf": 0.01, "Li": 0.0, "Gd": 0.02}, "lowest_empty_state_shares": {"Si": 0.0, "O": 0.17, "Hf": 0.8, "Li": 0.0, "Gd": 0.03}, "threshold_shift_V": -0.549, "largest_force_left_eV_per_angstrom": 0.552, "dopants": {"Gd": {"effective_coordination_number": 5.24, "oxygen_bond_angstrom": 2.266, "share_of_its_oxygens_on_Si": 0.63, "share_of_its_oxygens_on_Hf": 0.6}, "Li": {"effective_coordination_number": 3.87, "oxygen_bond_angstrom": 1.996, "share_of_its_oxygens_on_Si": 0.62, "share_of_its_oxygens_on_Hf": 0.75}}, "Si_O_Si_bridges": 38, "oxygens_on_one_Si": 22, "O_O_bonds": 0}, "structure_from_the_learned_potentials": {"cell_angstrom": [10.5, 10.5, 29.0], "elements": "Si Si O O Si O O Si O Si Si Si O O O O Si Si O O O O Si O O O O O Si O Si O O O O O Si O Si O Si O O O O O O O O O Si O Si Si Si Si O Si O O O O O Si Si O O O O O O Si O Hf O Hf O O O O O O O O O Hf O Hf Hf O O O O O O Hf Hf O Hf Hf O O O O O O Hf Hf O Hf Hf Hf O O Hf O Hf O O Hf O Hf O O Hf Hf O Hf O O O O O O Hf O O O O Hf O Hf O O O O Li Gd O O O Li O O Gd O O Gd Gd Gd Gd O", "tags": "011000010001101000101101010110100101011010111000000101110001111011010101222121111121211212211212111121122221112122212222222212112221112211221111111111111111111111", "positions_angstrom": [[4.136, 7.156, 6.383], [9.173, 6.901, 13.618], [9.832, 2.601, 10.328], [8.192, 3.64, 8.701], [0.783, 10.255, 6.035], [3.46, 0.611, 9.067], [5.888, 6.121, 8.601], [6.522, 3.603, 12.262], [10.328, 5.417, 7.98], [1.398, 2.364, 6.528], [1.23, 7.497, 5.954], [6.506, 8.234, 13.304], [4.768, 9.338, 17.994], [1.045, 3.868, 6.104], [3.073, 4.815, 10.884], [9.166, 0.664, 8.9], [3.33, 0.616, 7.459], [4.938, 7.411, 8.998], [4.383, 7.459, 10.472], [4.761, 0.127, 6.92], [6.232, 2.113, 12.744], [9.555, 7.561, 9.495], [5.347, 4.935, 7.579], [6.345, 9.544, 12.362], [4.253, 4.158, 8.488], [7.619, 7.062, 13.112], [7.31, 9.97, 7.136], [1.156, 6.198, 9.963], [9.896, 8.145, 11.003], [4.71, 5.647, 6.264], [8.198, 2.894, 10.146], [0.608, 2.029, 7.909], [0.932, 1.259, 5.399], [1.725, 2.426, 10.046], [3.703, 7.352, 7.942], [5.609, 4.412, 11.131], [5.804, 9.42, 7.204], [4.239, 2.462, 10.574], [0.396, 4.444, 14.356], [8.168, 1.87, 6.754], [0.171, 1.456, 9.423], [9.794, 10.191, 6.631], [6.218, 2.461, 15.678], [6.958, 0.082, 16.822], [5.035, 7.532, 13.327], [0.265, 6.257, 5.51], [1.03, 7.616, 7.583], [5.348, 8.243, 6.136], [2.071, 10.156, 7.053], [5.714, 8.797, 8.708], [7.937, 3.423, 7.128], [7.993, 3.791, 11.505], [8.584, 0.428, 7.378], [3.014, 1.472, 10.346], [4.311, 4.029, 10.21], [1.486, 10.045, 11.712], [6.418, 3.913, 6.951], [10.377, 4.962, 6.417], [2.784, 7.264, 5.526], [2.857, 0.471, 11.585], [0.738, 0.234, 10.285], [7.144, 1.707, 10.145], [9.597, 5.499, 14.366], [0.256, 6.779, 8.748], [6.167, 4.037, 15.255], [5.708, 1.624, 18.368], [2.973, 2.084, 6.83], [9.974, 6.989, 12.192], [0.846, 8.879, 5.184], [1.273, 4.551, 15.762], [8.918, 4.305, 6.173], [5.968, 0.026, 18.112], [3.514, 0.365, 23.752], [10.134, 7.363, 22.289], [6.0, 2.113, 21.989], [8.742, 5.484, 19.687], [5.998, 5.612, 21.996], [2.548, 4.583, 18.283], [4.266, 10.231, 14.881], [7.378, 4.47, 16.271], [9.821, 0.127, 19.999], [7.379, 7.574, 16.918], [0.749, 9.111, 21.996], [4.558, 6.262, 17.838], [0.747, 5.614, 22.002], [8.637, 8.985, 19.771], [7.444, 7.136, 19.622], [2.221, 2.114, 23.381], [3.576, 8.564, 14.274], [8.763, 3.862, 23.757], [8.724, 2.118, 21.793], [3.068, 6.629, 14.64], [4.586, 4.005, 20.149], [3.476, 2.12, 21.797], [0.428, 0.255, 16.192], [10.134, 3.863, 22.286], [0.259, 0.504, 18.196], [10.316, 2.925, 14.353], [10.294, 0.959, 14.494], [7.405, 2.76, 17.511], [5.999, 9.112, 21.993], [9.589, 9.014, 17.868], [9.918, 5.88, 17.996], [3.475, 9.111, 21.8], [3.512, 3.862, 23.755], [8.721, 5.612, 21.8], [2.22, 5.612, 23.385], [8.325, 9.136, 16.003], [9.957, 7.414, 20.147], [3.364, 9.04, 19.69], [2.22, 9.111, 23.384], [6.005, 7.582, 18.319], [8.763, 0.366, 23.747], [8.761, 7.363, 23.759], [7.469, 9.111, 23.381], [6.73, 8.883, 14.764], [10.137, 0.363, 22.28], [6.322, 3.862, 23.806], [3.471, 5.612, 21.799], [7.471, 2.114, 23.377], [3.511, 7.362, 23.754], [4.887, 0.364, 22.282], [6.324, 0.365, 23.807], [1.071, 3.861, 23.813], [0.697, 7.578, 18.369], [7.469, 5.612, 23.384], [9.32, 2.142, 17.657], [3.612, 5.686, 19.611], [1.074, 0.364, 23.807], [1.071, 7.365, 23.816], [6.321, 7.363, 23.809], [4.267, 0.261, 20.153], [8.484, 0.331, 14.703], [1.652, 9.524, 18.723], [4.883, 3.862, 22.281], [8.723, 9.109, 21.798], [1.602, 1.907, 18.592], [9.438, 8.02, 14.76], [0.749, 2.115, 21.993], [4.884, 7.361, 22.283], [7.527, 4.135, 18.89], [3.005, 5.598, 16.336], [2.187, 7.19, 19.707], [10.171, 4.113, 20.088], [4.732, 7.472, 20.109], [2.475, 8.871, 12.74], [4.73, 5.748, 13.904], [0.476, 3.8, 18.071], [6.853, 9.681, 19.202], [0.99, 8.561, 11.014], [1.204, 4.733, 12.985], [8.51, 5.97, 16.484], [4.71, 4.68, 15.554], [6.411, 4.482, 13.678], [7.131, 10.153, 10.478], [0.566, 0.106, 12.928], [1.929, 7.166, 16.952], [6.174, 0.644, 14.352], [2.614, 6.964, 11.49], [3.66, 2.208, 19.471], [0.9, 4.222, 10.937], [8.837, 9.268, 11.288]]}, "structure_after_r2SCAN": {"cell_angstrom": [10.5, 10.5, 29.0], "elements": "Si Si O O Si O O Si O Si Si Si O O O O Si Si O O O O Si O O O O O Si O Si O O O O O Si O Si O Si O O O O O O O O O Si O Si Si Si Si O Si O O O O O Si Si O O O O O O Si O Hf O Hf O O O O O O O O O Hf O Hf Hf O O O O O O Hf Hf O Hf Hf O O O O O O Hf Hf O Hf Hf Hf O O Hf O Hf O O Hf O Hf O O Hf Hf O Hf O O O O O O Hf O O O O Hf O Hf O O O O Li Gd O O O Li O O Gd O O Gd Gd Gd Gd O", "tags": "011000010001101000101101010110100101011010111000000101110001111011010101222121111121211212211212111121122221112122212222222212112221112211221111111111111111111111", "positions_angstrom": [[4.136, 7.156, 6.383], [8.824, 7.128, 13.385], [9.795, 2.575, 10.332], [8.192, 3.64, 8.701], [0.783, 10.255, 6.035], [3.46, 0.611, 9.067], [5.888, 6.121, 8.601], [6.433, 3.771, 12.128], [10.328, 5.417, 7.98], [1.398, 2.364, 6.528], [1.23, 7.497, 5.954], [6.13, 8.479, 13.208], [4.616, 9.689, 17.633], [1.045, 3.868, 6.104], [3.018, 4.85, 10.876], [9.166, 0.664, 8.9], [3.33, 0.616, 7.459], [4.938, 7.411, 8.998], [4.405, 7.428, 10.494], [4.761, 0.127, 6.92], [5.997, 2.334, 12.622], [9.537, 7.657, 9.37], [5.347, 4.935, 7.579], [6.065, 9.728, 12.189], [4.253, 4.158, 8.488], [7.237, 7.284, 12.988], [7.31, 9.97, 7.136], [1.145, 6.307, 9.99], [9.796, 8.233, 10.889], [4.71, 5.647, 6.264], [8.178, 2.902, 10.141], [0.608, 2.029, 7.909], [0.932, 1.259, 5.399], [1.681, 2.38, 10.069], [3.703, 7.352, 7.942], [5.587, 4.53, 10.948], [5.804, 9.42, 7.204], [4.153, 2.503, 10.6], [0.113, 4.781, 14.149], [8.168, 1.87, 6.754], [0.16, 1.449, 9.416], [9.794, 10.191, 6.631], [6.046, 2.736, 15.485], [6.842, 0.414, 16.54], [4.64, 7.873, 13.412], [0.265, 6.257, 5.51], [1.03, 7.616, 7.583], [5.348, 8.243, 6.136], [2.071, 10.156, 7.053], [5.714, 8.797, 8.708], [7.937, 3.423, 7.128], [7.957, 3.838, 11.471], [8.584, 0.428, 7.378], [2.988, 1.441, 10.359], [4.235, 4.059, 10.178], [1.366, 10.128, 11.744], [6.418, 3.913, 6.951], [10.377, 4.962, 6.417], [2.784, 7.264, 5.526], [2.854, 0.37, 11.553], [0.753, 0.191, 10.202], [7.093, 1.751, 10.111], [9.292, 5.79, 14.241], [0.256, 6.779, 8.748], [6.004, 4.294, 15.041], [5.604, 1.971, 18.076], [2.973, 2.084, 6.83], [9.598, 7.004, 11.968], [0.846, 8.879, 5.184], [1.028, 4.917, 15.526], [8.918, 4.305, 6.173], [5.824, 0.368, 17.803], [3.3, 0.758, 23.311], [9.92, 7.756, 21.848], [5.786, 2.507, 21.548], [8.644, 5.924, 19.26], [5.784, 6.006, 21.555], [2.387, 4.968, 17.869], [3.964, 10.342, 14.883], [7.201, 4.774, 16.039], [9.656, 0.493, 19.583], [7.274, 7.894, 16.633], [0.535, 9.504, 21.555], [4.383, 6.669, 17.409], [0.532, 6.007, 21.561], [8.513, 9.325, 19.35], [7.298, 7.498, 19.279], [2.007, 2.507, 22.94], [3.064, 8.715, 14.579], [8.549, 4.255, 23.316], [8.509, 2.512, 21.352], [2.813, 6.543, 14.1], [4.418, 4.4, 19.717], [3.262, 2.513, 21.356], [0.216, 0.452, 15.814], [9.92, 4.256, 21.844], [0.088, 0.86, 17.793], [10.029, 3.274, 14.219], [10.022, 1.32, 14.223], [7.265, 3.082, 17.25], [5.785, 9.505, 21.552], [9.469, 9.351, 17.476], [9.838, 6.328, 17.552], [3.261, 9.504, 21.359], [3.298, 4.256, 23.314], [8.507, 6.005, 21.359], [2.006, 6.005, 22.944], [8.177, 9.474, 15.66], [9.86, 7.813, 19.69], [3.199, 9.415, 19.26], [2.006, 9.505, 22.943], [5.872, 7.948, 17.964], [8.549, 0.759, 23.306], [8.547, 7.756, 23.318], [7.255, 9.504, 22.94], [6.524, 9.18, 14.609], [9.923, 0.756, 21.839], [6.107, 4.255, 23.365], [3.257, 6.005, 21.358], [7.257, 2.507, 22.936], [3.297, 7.755, 23.312], [4.673, 0.757, 21.841], [6.11, 0.758, 23.365], [0.857, 4.254, 23.371], [0.606, 7.974, 17.807], [7.255, 6.005, 22.942], [9.171, 2.433, 17.266], [3.469, 6.062, 19.178], [0.86, 0.757, 23.366], [0.857, 7.758, 23.375], [6.107, 7.757, 23.368], [4.1, 0.619, 19.731], [8.246, 0.607, 14.362], [1.5, 9.89, 18.283], [4.669, 4.256, 21.84], [8.509, 9.502, 21.357], [1.433, 2.261, 18.123], [9.224, 8.317, 14.423], [0.535, 2.508, 21.552], [4.67, 7.754, 21.842], [7.471, 4.491, 18.574], [2.84, 5.852, 15.93], [2.038, 7.545, 19.104], [10.03, 4.529, 19.689], [4.54, 7.839, 19.698], [2.017, 9.064, 13.046], [4.648, 5.965, 13.656], [0.279, 4.146, 17.654], [6.683, 9.972, 18.869], [0.886, 8.593, 11.123], [0.951, 5.03, 12.808], [8.359, 6.302, 16.077], [4.523, 4.902, 15.331], [6.272, 4.73, 13.483], [7.046, 10.17, 10.353], [0.405, 0.547, 12.711], [1.976, 7.796, 16.244], [5.838, 0.861, 14.19], [2.609, 7.053, 11.718], [3.496, 2.571, 19.029], [0.845, 4.302, 10.8], [8.796, 9.402, 11.237]]}, "run_times": ["melt and quench of 2 cells with the learned potential PET-MAD, 64 runs (162 atoms): 2,185 to 7,418 s each on 4 vCPUs (AMD EPYC, Intel Xeon).", "r²SCAN relaxation in VASP, 126 runs (162 atoms): 1,263 to 5,955 s each on 16 vCPUs (AMD EPYC, Intel Xeon).", "HSE06 single point in VASP, 4 runs (162 atoms): 1,555 to 2,656 s each on 16 vCPUs (AMD EPYC)."]}